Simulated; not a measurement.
{"property": "binding energies and charge levels of a defect pair", "host": "rutile GeO₂", "formula": "GeO2", "space_group": "P4_2/mnm", "defect": "a vacancy of Ge next to an interstitial H", "symbol": "v_Ge–H_i", "method": "The defects' values and the gaps are calculated by DFT, and not measured. The main ones are the hybrid HSE06's, with PBE0's and r²SCAN's beside them where those were obtained. The program is the DFT code (and for some runs version 0.2.0), a plane-wave PAW code, at 420 eV, with one mean-value k-point in each supercell. In every functional the cell is held at r²SCAN's lattice, and the host's sites and the distances between them are r²SCAN's. At each charge r²SCAN relaxed many starts in the small cell (sites, bonds made or broken, spins and random moves), and the best of those in the main cell. HSE06 then relaxed the best few at the charges that might be stable, with further starts where a carrier might settle on one atom. PBE0, whose gap is wider, relaxed HSE06's lowest states again. Charged cells have Kumagai and Oba's correction (Phys. Rev. B 89, 195205), by our own code, with the static permittivity. Band edges are the perfect crystal's in the same functional, a hybrid's from a coarse mesh plus r²SCAN's change to a fine one, and they aren't shifted to the measured gap. As a check of the size, r²SCAN's lowest structures were relaxed again in the large cell. There is no spin–orbit coupling, dispersion term or vibrational energy. Each run's spin is collinear and fixed. Open shells with no net spin were tried only on dangling bonds in a covalent crystal, or where some moments had turned over by themselves. Holes on separate anions were mostly tried only with parallel spins, so their net spin is undecided.", "known_error": "Against 60 measured levels of pairs, most of them in Si and none a deep one in an oxide, this method's HSE06 missed by 0.09 eV on average and by at most 0.42, so close levels or spins may be in the wrong order, and 14 of the 60 came out metastable or at or beyond a band's edge. Against 18 measured binding energies HSE06 missed by 0.21 eV on average and by at most 0.74, nearly always binding too strongly. Other functionals' values weren't checked against measurements. Levels in wide-gap oxides and nitrides are probably less sure, since they move with the share of exact exchange. The large cell moved about 95% of r²SCAN's levels and bindings by 0.09 eV or less, though it tends to move a layered host's further. Searching 61 defects again, with three times the random moves, found a lower state in HSE06 for 5 of them, by 0.2 to 0.5 eV, and at 7 of 183 stable charges.", "definitions": "The two parts are nearest neighbours of their kinds of site, and an interstitial lies beside its partner or on an atom beside it. A binding energy is the separate parts' energy less the pair's, so it's positive where they attract. At a fixed charge the parts share it in the cheapest way that their counted states allow, which may leave a hole (h⁺) or an electron (e⁻) to the crystal. At a given Fermi level each has its own stable charge, and electrons come and go at that level. A neutral defect is the lowest of its neutral state and its charged ones with their carriers given to the crystal, at the band's edge or self-trapped. Each charge has the lowest sites, shape and spin that were found for it, so a level may join states on unlike sites. Levels are thermodynamic. Stable charges, structures and unlabelled values are HSE06's. A level at or just beyond an edge is of a localised state, and may lie inside the real gap, above all where HSE06's is too narrow. Another functional's values are for the same charges, from its own valence band, and may lie outside its own gap. They're left out where no such state was obtained in it, or its lowest isn't counted. A state isn't counted if a carrier has over 30% of its weight spread on the far half of the atoms, so shallow, hydrogen-like levels are missing, and such a donor or acceptor shows as charged across the gap. Nor is one in which the host breaks down at an extreme charge, by joining its anions with more holes than the parts bring or by further atoms leaving their sites, though most that have a milder charge's shape do count, as do most pairs with v_O at +2. Such states weren't searched in full. A state's energy is its cell's less the perfect cell's, with its electrons exchanged at the valence band's top and no reservoir for its atoms. Its nearest atoms are in Å from its middle. An atom's moment is the spin in its share of the cell, which can be a neighbour's dangling bond's. A small v is a vacancy.", "notes_with_values_in_HSE06_unless_they_name_another_method": ["Some of these results are doubtful; see the notes after them."], "band_gap_eV": {"HSE06": 3.74, "PBE0": 4.47, "r2SCAN": 2.52}, "binding_energies": {"at_fixed_charge": [{"reaction": "v_Ge(0) + H_i(+1) → v_Ge–H_i(+1)", "binding_eV": {"HSE06": 1.77, "PBE0": 1.77, "r2SCAN": 1.68}}, {"reaction": "v_Ge(-1) + H_i(+1) → v_Ge–H_i(0)", "binding_eV": {"HSE06": 2.39, "PBE0": 2.39, "r2SCAN": 2.34, "r2SCAN_in_the_large_cell": 2.32}}, {"reaction": "v_Ge(-3) + H_i(+1) → v_Ge–H_i(-2)", "binding_eV": {"HSE06": 3.14, "PBE0": 3.15, "r2SCAN": 3.1, "r2SCAN_in_the_large_cell": 3.09}}, {"reaction": "v_Ge(-4) + H_i(+1) → v_Ge–H_i(-3)", "binding_eV": {"HSE06": 3.46, "PBE0": 3.46, "r2SCAN": 3.47, "r2SCAN_in_the_large_cell": 3.45}}], "by_fermi_level_in_HSE06": [{"fermi_level": "the valence band's top", "reaction": "v_Ge(0) + H_i(+1) → v_Ge–H_i(+1)", "doubt": "Undecided, since in HSE06 it would move by -0.6 eV with the rearranged states that aren't counted.", "binding_eV": {"HSE06": 1.77}}, {"fermi_level": "mid-gap", "reaction": "v_Ge(-3) + H_i(+1) + e⁻ → v_Ge–H_i(-3)", "binding_eV": {"HSE06": 3.3}}, {"fermi_level": "the conduction band's bottom", "reaction": "v_Ge(-4) + H_i(+1) → v_Ge–H_i(-3)", "binding_eV": {"HSE06": 3.46}}], "between_neutral_defects_in_HSE06": {"binding_eV": {"HSE06": 4.42}, "with_their_carriers_in_the_crystal": ["H_i(+1)"]}}, "stable_charges_in_HSE06": [1, 0, -2, -3], "charge_transition_levels": [{"transition": "(+1/0)", "above_valence_band_eV": {"HSE06": 1.08, "PBE0": 1.47, "r2SCAN": 0.11, "r2SCAN_in_the_large_cell": 0.17}, "below_conduction_band_in_HSE06_eV": 2.66}, {"transition": "(0/-2)", "above_valence_band_eV": {"HSE06": 1.42, "PBE0": 1.81, "r2SCAN": 0.36, "r2SCAN_in_the_large_cell": 0.36}, "below_conduction_band_in_HSE06_eV": 2.32}, {"transition": "(-2/-3)", "above_valence_band_eV": {"HSE06": 1.71, "PBE0": 2.11, "r2SCAN": 0.95, "r2SCAN_in_the_large_cell": 0.97}, "below_conduction_band_in_HSE06_eV": 2.03}], "levels_of_metastable_charges_between": [{"transition": "(0/-1)", "above_valence_band_eV": {"HSE06": 1.56, "r2SCAN": 0.27}, "below_conduction_band_in_HSE06_eV": 2.18}, {"transition": "(-1/-2)", "above_valence_band_eV": {"HSE06": 1.28, "r2SCAN": 0.45}, "below_conduction_band_in_HSE06_eV": 2.46}], "parts_alone": {"v_Ge": {"stable_charges_in_HSE06": [0, -1, -2, -3, -4], "charge_transition_levels": [{"transition": "(0/-1)", "above_valence_band_eV": {"HSE06": 1.7, "PBE0": 2.09, "r2SCAN": 0.78}, "below_conduction_band_in_HSE06_eV": 2.04}, {"transition": "(-1/-2)", "above_valence_band_eV": {"HSE06": 1.76, "PBE0": 2.14, "r2SCAN": 0.58, "r2SCAN_in_the_large_cell": 0.57}, "below_conduction_band_in_HSE06_eV": 1.98}, {"transition": "(-2/-3)", "above_valence_band_eV": {"HSE06": 1.83, "PBE0": 2.23, "r2SCAN": 0.9, "r2SCAN_in_the_large_cell": 0.9}, "below_conduction_band_in_HSE06_eV": 1.91}, {"transition": "(-3/-4)", "above_valence_band_eV": {"HSE06": 2.03, "PBE0": 2.42, "r2SCAN": 1.32, "r2SCAN_in_the_large_cell": 1.34}, "below_conduction_band_in_HSE06_eV": 1.71}]}, "H_i": {"stable_charges_in_HSE06": [1], "charge_transition_levels": []}}, "states": [{"method": "HSE06", "charge": 2, "stable_for_fermi_levels_eV": null, "net_spin_μB": 1, "structure": "One H lies between the sites, with 1 O at 0.99 Å. A 6-fold site of Ge is empty, 1.33 Å from the H. Of the host's other atoms, these have drawn together: O–O from 2.42 to 1.33 Å. Of the host's other atoms, these have drawn apart: Ge–O from 1.91 to 2.59 Å and Ge–O from 1.91 to 2.73 Å. Its largest moments, in μB, are 0.89 on O, 0.88 on O, -0.48 on O and -0.46 on O. With opposed moments it may be a broken-symmetry stand-in, in which case the true spin state and the gaps to other spins may differ.", "energy_eV": {"HSE06": 4288.396}, "of_which_Kumagai_Oba_correction_eV": 0.081}, {"method": "HSE06", "charge": 1, "stable_for_fermi_levels_eV": [0.0, 1.08], "net_spin_μB": 0, "structure": "One H lies between the sites, with 1 O at 0.99 Å. One O lies between the sites, with 2 O at 1.42 to 1.43 Å. A 6-fold site of Ge is empty, 1.30 Å from the H and 1.02 Å from the O. A 3-fold site of O is empty, 2.76 Å from the H and 1.42 Å from the O. The two empty sites are 1.91 Å apart. Those two atoms are 2.18 Å apart.", "energy_eV": {"HSE06": 4287.829}, "of_which_Kumagai_Oba_correction_eV": -0.104, "nearest_atoms": ["H 0.32 1.24 -0.77", "O 0.02 -0.30 0.75", "O -0.36 1.10 -1.48", "O 1.19 -0.63 1.49", "O -0.35 0.87 1.50", "O 1.85 1.61 -0.02", "O 1.34 -0.74 -1.52", "Ge -1.74 -2.05 1.61", "Ge -1.77 -2.09 -1.58", "O -2.34 -2.66 0.02", "Ge 0.57 0.15 -2.82", "Ge 0.52 0.22 3.03", "O -0.84 3.23 0.02", "Ge -1.71 2.43 -1.45", "O -0.86 -1.17 2.97", "O -2.97 -0.64 1.45", "O -2.99 -0.65 -1.43"], "next_state_found": {"method": "HSE06", "higher_by_eV": {"HSE06": 0.06}, "net_spin_μB": 0, "structure": "One O lies between the sites, with 2 O at 1.42 to 1.44 Å. One H lies between the sites, with 1 O at 1.00 Å. A 6-fold site of Ge is empty, 1.10 Å from the O and 1.27 Å from the H. A 3-fold site of O is empty, 1.49 Å from the O and 2.73 Å from the H. The two empty sites are 1.91 Å apart. Those two atoms are 2.26 Å apart."}}, {"method": "HSE06", "charge": 0, "stable_for_fermi_levels_eV": [1.08, 1.42], "net_spin_μB": 1, "structure": "One O lies between the sites, with 1 O at 1.29 Å and 1 Ge at 2.18 Å. One H lies between the sites, with 1 O at 0.99 Å. A 6-fold site of Ge is empty, 1.57 Å from the O and 1.20 Å from the H. A 3-fold site of O is empty, 1.12 Å from the O and 2.64 Å from the H. The two empty sites are 1.91 Å apart. Those two atoms are 2.68 Å apart. Its largest moments, in μB, are 0.58 on O and 0.34 on O.", "energy_eV": {"HSE06": 4288.912}, "of_which_Kumagai_Oba_correction_eV": 0, "nearest_atoms": ["O 0.08 -0.94 0.64", "H 0.25 1.40 -0.67", "O -0.38 1.30 -1.43", "O 1.06 -0.58 1.41", "O 1.85 1.83 0.00", "Ge -1.69 -1.76 1.59", "O 1.39 -0.49 -1.52", "O -0.44 1.36 1.55", "Ge -1.77 -1.85 -1.57", "O -2.33 -2.40 0.03", "Ge 0.57 0.39 -2.80", "O -0.36 -3.14 1.49", "Ge -1.70 2.66 -1.41", "O -0.86 3.52 0.01", "O -0.88 -0.89 2.99", "O 1.89 -2.68 0.02"], "next_state_found": {"method": "HSE06", "higher_by_eV": {"HSE06": 0.16}, "net_spin_μB": 1, "structure": "One H lies between the sites, with 1 O at 0.99 Å. One O lies between the sites, with 1 O at 1.29 Å and 1 Ge at 2.16 Å. A 6-fold site of Ge is empty, 1.34 Å from the H and 1.57 Å from the O. A 3-fold site of O is empty, 2.79 Å from the H and 1.09 Å from the O. The two empty sites are 1.91 Å apart. Those two atoms are 2.38 Å apart. Its largest moments, in μB, are 0.58 on O and 0.33 on O."}}, {"method": "HSE06", "charge": -1, "stable_for_fermi_levels_eV": null, "net_spin_μB": 2, "structure": "One H lies between the sites, with 1 O at 0.98 Å. A 6-fold site of Ge is empty, 1.03 Å from the H. Its largest moments, in μB, are 0.90 on O and 0.89 on O.", "energy_eV": {"HSE06": 4290.469}, "of_which_Kumagai_Oba_correction_eV": 0.352}, {"method": "HSE06", "charge": -2, "stable_for_fermi_levels_eV": [1.42, 1.71], "net_spin_μB": 1, "structure": "One H lies between the sites, with 1 O at 0.98 Å. A 6-fold site of Ge is empty, 1.02 Å from the H. Its largest moments, in μB, are 0.89 on O.", "energy_eV": {"HSE06": 4291.745}, "of_which_Kumagai_Oba_correction_eV": 0.965, "nearest_atoms": ["H 0.30 0.29 0.29", "O 0.59 0.60 1.18", "O -1.19 -1.19 -1.78", "O 0.61 0.63 -1.79", "O -1.21 -1.19 1.23", "O -1.71 1.12 -0.30", "O 1.11 -1.70 -0.29", "Ge -0.36 -0.35 2.50", "Ge 1.92 1.93 1.13"], "next_state_found": {"method": "HSE06", "higher_by_eV": {"HSE06": 0.1}, "net_spin_μB": 1, "structure": "One H lies between the sites, with 1 O at 0.98 Å. A 6-fold site of Ge is empty, 1.03 Å from the H. Its largest moments, in μB, are 0.89 on O."}}, {"method": "HSE06", "charge": -3, "stable_for_fermi_levels_eV": [1.71, 3.74], "net_spin_μB": 0, "structure": "One H lies between the sites, with 1 O at 0.98 Å. A 6-fold site of Ge is empty, 1.02 Å from the H.", "energy_eV": {"HSE06": 4293.457}, "of_which_Kumagai_Oba_correction_eV": 1.802, "nearest_atoms": ["H 0.29 0.31 0.29", "O 0.61 0.59 1.18", "O 0.63 0.61 -1.77", "O -1.19 -1.22 -1.80", "O -1.19 -1.21 1.23", "O -1.69 1.12 -0.28", "O 1.14 -1.72 -0.28", "Ge -0.35 -0.37 2.50", "Ge 1.94 1.92 1.14"], "next_state_found": {"method": "HSE06", "higher_by_eV": {"HSE06": 0.22}, "net_spin_μB": 0, "structure": "One H lies between the sites, with 1 O at 0.99 Å. A 6-fold site of Ge is empty, 1.10 Å from the H."}}], "search": {"charges_tried": [-5, -4, -3, -2, -1, 0, 1, 2, 3], "r2SCAN_relaxations_in_the_small_cell": 633, "r2SCAN_relaxations_in_the_main_cell": 61, "HSE06_relaxations": 63}, "host_crystal": {"lattice": "relaxed in r²SCAN", "primitive_cell_Å": ["0.0000 0.0000 2.8698", "4.4105 0.0000 0.0000", "0.0000 4.4105 0.0000"], "atoms_Å": ["Ge 0.0000 0.0000 0.0000", "Ge 2.2052 2.2052 1.4349", "O 1.3496 1.3496 0.0000", "O 3.0609 3.0609 0.0000", "O 0.8556 3.5549 1.4349", "O 3.5549 0.8556 1.4349"], "static_permittivity_in_r2SCAN_xx_yy_zz": [14.1, 14.1, 10.4], "supercells": {"small": {"atoms": 84, "nearest_image_Å": 9.7}, "main": {"atoms": 144, "nearest_image_Å": 12.3, "matrix": [[3, 0, 2], [-3, 2, 0], [-3, 0, 2]], "k_point": [0.23, -0.23, 0.25]}, "large": {"atoms": 360, "nearest_image_Å": 16.4}}}, "notes_on_the_results": {"notes_with_values_in_HSE06_unless_they_name_another_method": ["v_Ge–H_i(+1) has another spin within 0.1 eV, so its spin is undecided.", "v_Ge–H_i(+1) has more of the host's atoms off their sites than at -3, so its further carriers may be held by the rearranged host as much as by the defect.", "v_Ge–H_i(0) has more of the host's atoms off their sites than at -3, so its further carriers may be held by the rearranged host as much as by the defect.", "In HSE06, for Fermi levels from 0.57 to 0.67 eV, the atoms of v_Ge–H_i are lowest at the charge +2, by up to 0.10 eV, with an atom on or near another's site. That is taken as another defect and isn't counted, so the charges that are given as stable there are only metastable. There: One O lies 0.95 Å from a 6-fold site of Ge, with 2 O at 1.31 to 1.34 Å. One H lies between the sites, with 1 O at 0.98 Å. A 3-fold site of O is empty, 1.55 Å from the O and 3.18 Å from the H. Those two atoms are 2.28 Å apart. Its largest moments, in μB, are 0.40 on O, 0.32 on O and 0.22 on O.", "v_Ge–H_i(+2) has a state in which atoms of the host have joined or left their sites to take the further holes, which isn't counted. It would lie under the less positive charges for a Fermi level below 0.65 eV.", "v_Ge–H_i(+3) has a state in which atoms of the host have joined or left their sites to take the further holes, which isn't counted. It would lie under the less positive charges for a Fermi level below 0.62 eV.", "v_Ge(0) is metastable: in r²SCAN the same atoms are 0.27 eV lower as another defect, which isn't counted and wasn't itself searched. There: One O lies 0.83 Å from a 6-fold site of Ge, with 2 O at 1.37 to 1.53 Å. A 3-fold site of O is empty, 1.73 Å from the O.", "v_Ge(0) has more of the host's atoms off their sites than at -4, so its further carriers may be held by the rearranged host as much as by the defect.", "v_Ge(-1) has more of the host's atoms off their sites than at -4, so its further carriers may be held by the rearranged host as much as by the defect.", "v_Ge(-4) has a charge correction of 3.1 eV, so its energy is less sure.", "In r²SCAN, at some Fermi levels, the atoms of v_Ge are lower as another defect of charge +1, which isn't counted. There: One O lies 0.68 Å from a 6-fold site of Ge, with 2 O at 1.40 to 1.43 Å. A 3-fold site of O is empty, 1.97 Å from the O. Its largest moments, in μB, are 0.48 on O and 0.29 on O.", "v_Ge(+1) has a state in which atoms of the host have joined or left their sites to take the further holes, which isn't counted. It would lie under the less positive charges for a Fermi level below 1.40 eV.", "v_Ge(+2) has a state in which atoms of the host have joined or left their sites to take the further holes, which isn't counted. It would lie under the less positive charges for a Fermi level below 0.95 eV."]}, "run_times": ["search of many r²SCAN relaxations, four at a time, in the small cell, 15 runs (83 to 85 atoms): 668 to 3,484 s each on 16 vCPUs (AMD EPYC, Intel Xeon).", "r²SCAN relaxation, in the main cell, 62 runs: 38 to 823 s each on 8 vCPUs (AMD EPYC, Intel Xeon).", "HSE06 band edges, in the primitive cell (6 atoms): 9 s on 32 vCPUs (AMD EPYC).", "r²SCAN band edges, in the primitive cell, 2 runs (6 atoms): 5 to 11 s each on 32 vCPUs (AMD EPYC).", "HSE06 relaxation, in the main cell, 64 runs: 5 to 32 s each on one H100.", "HSE06 relaxation, in the main cell, which ended unfinished, 4 runs: 33 to 35 s each on one H100.", "r²SCAN relaxation, in the large cell, 5 runs: 5 to 15 s each on one H100.", "PBE0 relaxation, in the main cell, 5 runs: 6 to 9 s each on one H100.", "PBE0 band edges, in the primitive cell (6 atoms): 12 s on 32 vCPUs (AMD EPYC)."]}